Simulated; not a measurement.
{"formula": "BaCa2Ti2H14", "space_group": "I4/mmm", "property": "phonon spectrum", "method": {"name": "harmonic phonons by finite displacements in r²SCAN", "program": "The DFT code for the forces and phonopy 4.13 for the interpolation, with our own scripts for the force constants and sums", "known_error": "In our tests of r²SCAN on insulators without moments, the highest optical frequency at Γ, without any longitudinal shift, was typically 1.3% from the measured one (91 crystals) and the entropy at 298 K 1.2% (62), with nine in ten within about 6 and 4%, but one soft polar mode was 30% too low."}, "notes": ["The force constants are from frozen waves at 4 distinct wavevectors, on a superlattice that is at least 10 Å across.", "The LO–TO splitting is from Born charges and ε∞ found by perturbation theory with r²SCAN.", "The sums over the modes are given whether or not the crystal survives to each temperature, and leave out anharmonicity and thermal expansion.", "An instability between the calculated wavevectors could be missed, as could a weak one to a uniform strain.", "The Debye temperature is that of a Debye spectrum with the same mean frequency, and can lie far from the usual one, which rests on the sound waves.", "The dispersion's lines are in the reciprocal axes of the conventional cell, and run from Γ up to the wave that doubles the primitive cell. A point with * is interpolated, which is least sure for the lowest branches, and can make a real mode imaginary. At ζ = 0 the longitudinal modes have their shift for that direction.", "Wavevectors q are in the reciprocal axes of the conventional cell.", "The remaining notes are on the crystal's structure and ground state.", "The gap in r²SCAN is typically 20 to 30% too narrow, by our tests."], "structure": {"cell": {"a": 5.191, "c": 13.646}, "sites": [["Ba", "2a", 0, 0, 0], ["Ca", "4d", 0, 0.5, 0.25], ["Ti", "4e", 0, 0, 0.4039], ["H", "4e", 0, 0, 0.2703], ["H", "8j", 0.2392, 0.5, 0], ["H", "16m", 0.2345, 0.2345, 0.3585]], "relaxed_in": "r²SCAN", "starting_structure": "a calculated one from the Open Quantum Materials Database"}, "values": {"has_imaginary_modes": false, "highest_frequency_cm-1": 1508, "optical_frequencies_at_gamma_cm-1": [106, 106, 117, 176, 186, 186, 195, 195, 226, 226, 237, 381, 529, 611, 611, 631, 631, 723, 800, 800, 818, 843, 843, 888, 888, 903, 918, 929, 936, 940, 959, 970, 970, 1006, 1006, 1042, 1042, 1075, 1150, 1153, 1252, 1277, 1278, 1278, 1330, 1333, 1341, 1356, 1356, 1363, 1363, 1382, 1465, 1508], "frequencies_at_zone_boundary_cm-1": {"q = (0, 0, 1)": [72, 72, 84, 99, 99, 164, 164, 174, 190, 199, 199, 211, 226, 226, 395, 550, 575, 575, 670, 670, 699, 815, 815, 825, 825, 826, 851, 887, 887, 921, 948, 953, 960, 966, 966, 972, 1022, 1022, 1030, 1030, 1073, 1145, 1245, 1253, 1278, 1278, 1322, 1333, 1338, 1358, 1358, 1361, 1361, 1370, 1394, 1489, 1503], "q = (1/2, 0, 1/2)": [80, 81, 93, 122, 133, 164, 178, 180, 185, 190, 207, 217, 223, 256, 374, 569, 601, 630, 641, 653, 740, 781, 812, 834, 839, 864, 869, 885, 901, 914, 921, 926, 950, 950, 968, 990, 1019, 1032, 1034, 1050, 1075, 1134, 1180, 1220, 1275, 1276, 1278, 1327, 1331, 1334, 1359, 1360, 1365, 1430, 1449, 1461, 1488], "q = (1/2, 1/2, 0)": [82, 86, 88, 136, 137, 145, 166, 172, 200, 211, 233, 236, 236, 247, 374, 591, 595, 623, 640, 670, 771, 811, 820, 830, 849, 857, 875, 877, 892, 894, 921, 931, 944, 945, 976, 992, 1003, 1037, 1041, 1060, 1086, 1127, 1134, 1197, 1265, 1269, 1321, 1321, 1340, 1353, 1356, 1381, 1383, 1419, 1435, 1441, 1477]}, "dispersion_cm-1": {"(ζ, 0, 0)": {"ζ = 0": [0, 0, 0, 106, 110, 117, 176, 186, 195, 195, 226, 226, 237, 247, 381, 529, 611, 629, 631, 631, 723, 800, 818, 818, 843, 843, 888, 900, 903, 918, 929, 936, 940, 959, 970, 970, 1006, 1007, 1042, 1042, 1075, 1150, 1153, 1252, 1277, 1278, 1282, 1330, 1333, 1341, 1356, 1363, 1363, 1382, 1457, 1465, 1508], "ζ = 1/2*": [80, 80, 93, 130, 134, 163, 163, 180, 185, 191, 215, 217, 229, 250, 374, 569, 601, 630, 642, 653, 740, 781, 812, 834, 843, 852, 880, 885, 897, 918, 921, 926, 947, 949, 969, 986, 1018, 1035, 1038, 1048, 1075, 1134, 1178, 1220, 1273, 1278, 1279, 1327, 1330, 1334, 1360, 1360, 1365, 1430, 1452, 1457, 1489], "ζ = 1": [72, 72, 84, 99, 99, 164, 164, 174, 190, 199, 199, 211, 226, 226, 395, 550, 575, 575, 670, 670, 699, 815, 815, 825, 825, 826, 851, 887, 887, 921, 948, 953, 960, 966, 966, 972, 1022, 1022, 1030, 1030, 1073, 1145, 1245, 1253, 1278, 1278, 1322, 1333, 1338, 1358, 1358, 1361, 1361, 1370, 1394, 1489, 1503]}, "(ζ, ζ, 0)": {"ζ = 0": [0, 0, 0, 106, 110, 117, 176, 186, 195, 195, 226, 226, 237, 247, 381, 529, 611, 629, 631, 631, 723, 800, 818, 818, 843, 843, 888, 900, 903, 918, 929, 936, 940, 959, 970, 970, 1006, 1007, 1042, 1042, 1075, 1150, 1153, 1252, 1277, 1278, 1282, 1330, 1333, 1341, 1356, 1363, 1363, 1382, 1457, 1465, 1508], "ζ = 1/4*": [70, 76, 92, 112, 118, 152, 157, 168, 203, 205, 223, 235, 236, 239, 375, 563, 617, 622, 635, 646, 744, 794, 827, 835, 836, 837, 892, 896, 897, 903, 924, 934, 942, 944, 975, 980, 1005, 1033, 1034, 1053, 1078, 1144, 1146, 1217, 1263, 1288, 1306, 1307, 1338, 1350, 1355, 1365, 1373, 1401, 1453, 1455, 1495], "ζ = 1/2": [82, 86, 88, 136, 137, 145, 166, 172, 200, 211, 233, 236, 236, 247, 374, 591, 595, 623, 640, 670, 771, 811, 820, 830, 849, 857, 875, 877, 892, 894, 921, 931, 944, 945, 976, 992, 1003, 1037, 1041, 1060, 1086, 1127, 1134, 1197, 1265, 1269, 1321, 1321, 1340, 1353, 1356, 1381, 1383, 1419, 1435, 1441, 1477]}, "(0, 0, ζ)": {"ζ = 0": [0, 0, 0, 106, 106, 122, 176, 186, 186, 195, 195, 226, 226, 284, 381, 529, 611, 611, 631, 631, 723, 800, 800, 818, 843, 843, 888, 888, 903, 918, 929, 940, 950, 959, 970, 970, 1006, 1006, 1042, 1042, 1075, 1153, 1252, 1277, 1278, 1278, 1282, 1330, 1341, 1356, 1356, 1363, 1363, 1382, 1390, 1483, 1508], "ζ = 1/2*": [47, 47, 69, 104, 104, 140, 175, 175, 175, 198, 198, 226, 226, 257, 389, 539, 588, 588, 656, 656, 711, 805, 805, 822, 836, 836, 868, 888, 888, 924, 945, 951, 953, 960, 968, 968, 1013, 1013, 1038, 1038, 1074, 1149, 1252, 1254, 1278, 1278, 1309, 1332, 1340, 1357, 1357, 1362, 1362, 1376, 1393, 1485, 1506], "ζ = 1": [72, 72, 84, 99, 99, 164, 164, 174, 190, 199, 199, 211, 226, 226, 395, 550, 575, 575, 670, 670, 699, 815, 815, 825, 825, 826, 851, 887, 887, 921, 948, 953, 960, 966, 966, 972, 1022, 1022, 1030, 1030, 1073, 1145, 1245, 1253, 1278, 1278, 1322, 1333, 1338, 1358, 1358, 1361, 1361, 1370, 1394, 1489, 1503]}}, "density_of_states": {"bin_width_cm-1": 100, "percent_of_modes": [5, 11, 8, 2, 0, 3, 6, 3, 13, 12, 9, 3, 7, 12, 6, 0]}, "mean_frequency_cm-1": 814, "mean_frequency_by_element_cm-1": {"Ba": 88, "Ca": 184, "Ti": 300, "H": 1029}, "debye_temperature_of_the_mean_frequency_K": 1561, "widest_gap_cm-1": 134, "branch_groups": [{"branches": 14, "range_cm-1": [0, 284], "kinetic_energy_percent": {"Ca": 42, "Ti": 32, "Ba": 21}}, {"branches": 1, "range_cm-1": [373, 395], "kinetic_energy_percent": {"Ti": 92}}, {"branches": 5, "range_cm-1": [529, 670], "kinetic_energy_percent": {"H": 97}}, {"branches": 1, "range_cm-1": [699, 772], "kinetic_energy_percent": {"H": 100}}, {"branches": 15, "range_cm-1": [780, 992], "kinetic_energy_percent": {"H": 99}}, {"branches": 4, "range_cm-1": [1003, 1060], "kinetic_energy_percent": {"H": 99}}, {"branches": 1, "range_cm-1": [1073, 1086], "kinetic_energy_percent": {"H": 100}}, {"branches": 16, "range_cm-1": [1127, 1508], "kinetic_energy_percent": {"H": 98}}], "zero_point_energy_meV_per_atom": 151.3, "vibrational_free_energy_meV_per_atom": {"50 K": 151, "100 K": 150, "200 K": 146, "298 K": 137, "600 K": 92, "1000 K": -10}, "vibrational_entropy_J_per_K_mol_atoms": {"50 K": 0.7, "100 K": 2.7, "200 K": 6.4, "298 K": 9.6, "600 K": 19.3, "1000 K": 29.5}, "isochoric_heat_capacity_J_per_K_mol_atoms": {"50 K": 1.7, "100 K": 4.0, "200 K": 6.8, "298 K": 9.9, "600 K": 17.7, "1000 K": 21.7}, "isochoric_specific_heat_at_298_K_J_per_g_K": 0.577, "mean_on_site_force_constant_N_per_m": {"Ba": 72, "Ca": 92, "Ti": 454, "H": 67}, "rms_displacement_along_one_axis_at_298_K_Å": {"Ba": 0.092, "Ca": 0.089, "Ti": 0.071, "H": 0.148}, "rms_displacement_along_one_axis_at_0_K_Å": {"Ba": 0.039, "Ca": 0.05, "Ti": 0.041, "H": 0.135}, "rms_displacement_by_axis_at_298_K_Å": {"Ba": {"c": 0.092, "perpendicular to c": 0.092}, "Ca": {"c": 0.087, "perpendicular to c": 0.09}, "Ti": {"c": 0.067, "perpendicular to c": 0.074}, "H": {"c": 0.146, "perpendicular to c": 0.15}}}, "ground_state": {"method": "r²SCAN", "program": "dft", "energy_above_hull_meV_per_atom": 0, "magnetic_order": "none"}, "notes_on_the_results": {"notes": ["The optical frequencies at Γ are without the shift of the longitudinal modes, which takes none above the highest.", "The zone's boundary is listed only where a wave doubles the cell. The softest mode there has 93% of its kinetic energy on Ba, and moves the atoms mostly perpendicular to c. Ba moves furthest."]}, "run_times": {"this_property": ["r²SCAN single point (19 atoms, 6×6×6 k-mesh): 13 s on 4 vCPUs (AMD EPYC).", "r²SCAN single point, 46 runs: from 12 s (19 atoms, 6×6×6 k-mesh) to 31 s (38 atoms, 108 k-points) on 16 vCPUs (AMD EPYC), summing to 18 min.", "r²SCAN DFPT permittivity and Born charges with their ground state (19 atoms, 100 k-points, further k-points of its own for the field's response): 11 s on 16 vCPUs (AMD EPYC).", "phonopy, phonon spectrum and thermal properties from given force constants (19 atoms): 6 s on 4 vCPUs (AMD EPYC).", "phonopy, phonon density of states from given force constants (19 atoms): 4 s on 4 vCPUs (AMD EPYC).", "phonopy, phonon dispersion from given force constants (19 atoms): 2 s on 4 vCPUs (AMD EPYC).", "Together these used 4.7 vCPU-hours."]}}